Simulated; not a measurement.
{"formula": "RbF", "space_group": "Fm-3m", "property": "the elastic constants, and the bulk, shear and Young's moduli", "method": {"name": "small strains, starting from the crystal as relaxed in RPBE", "program": "our DFT code", "run_in": "RPBE", "as_run": ["Our DFT code strained the relaxed crystal, in RPBE."], "in_general": "The cell is strained slightly along each independent direction, its atoms are relaxed, and the elastic constants are read from the stresses, in the ground state's own method and magnetic order. The moduli are Hill's means for a dense polycrystal at 0 K. They say how a perfect crystal gives at first, and nothing of when it yields or breaks. Our DFT code, VASP or ABINIT gives the forces and stresses, and our own scripts fit the constants to them. Outside our DFT code they also relax the atoms, and they correct VASP's stress for its cutoff."}, "notes": ["Our DFT code strained the relaxed crystal, in RPBE."], "values": {"bulk_modulus_in_GPa": 19, "shear_modulus_in_GPa": 11, "Young's_modulus_in_GPa": 28}, "structure": {"cell": {"a": 5.923}, "sites": [["Rb", "4a", 0, 0, 0], ["F", "4b", 0.5, 0.5, 0.5]], "relaxed_in": "RPBE", "starting_structure": "a measured one from the Crystallography Open Database"}, "notes_on_the_results": {"notes": ["Elastic constants in GPa (atoms relaxed under strains of about 1%): C₁₁ = 34.6, C₁₂ = 11.1, C₄₄ = 10.4.", "A polycrystal, by Hill's mean: bulk modulus 18.9 GPa, shear modulus 10.9 GPa, Young's modulus 27.5 GPa, Poisson's ratio 0.26."]}, "run_times": {"this_calculation": ["Our DFT code, RPBE relaxation in a fixed cell for the elastic constants, 2 runs (2 atoms, 7×7×7 k-mesh, 1 step): 1 s each on 4 vCPUs (Intel Xeon)."]}}